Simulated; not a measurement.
{"formula": "Gd3CdAlS7", "space_group": "P6_3", "property": "dielectric response", "method": {"name": "r²SCAN finite displacements for the vibrations and the Born charges, by forces and Berry phases, and HSE06 perturbation theory for the electronic permittivity, at 0 K, in its magnetic order and averaged over that order's domains", "program": "dft", "known_error": "In our tests of this method on magnetic insulators in which HSE06 gave a value, most of them with a U, the electronic permittivity was typically 5% from the measured one (12 crystals, whose mean errors reached 10%), and the static one typically 7% (15, many measured at room temperature, whose mean errors reached 21%)."}, "notes": ["Perturbation theory here doesn't take r²SCAN with spin, so the electronic permittivity is HSE06's, on the same structure.", "The indices and the reflectance, at normal incidence, hold well below the gap and above the vibrations, and the polarisability is by Clausius and Mossotti's relation. A single permittivity is a mean over directions, and the single index and the reflectance follow from the mean electronic permittivity. The principal indices are listed lowest first, and the birefringence is their spread.", "Tensors have x along a and y in the plane of a and b, and a Born tensor is that of the atom at its site's listed position, with a row for each direction of the field. An element's sites are numbered in the structure's order.", "The listed frequencies are harmonic, at Γ and transverse, with each degenerate set given once. Stability away from Γ wasn't calculated.", "The static permittivity is for a cell that keeps its shape, so it leaves out any part from a piezoelectric strain.", "The remaining notes are on the crystal's structure and ground state.", "The gap in r²SCAN is typically 20 to 30% too narrow, by our tests.", "r²SCAN can choose the wrong magnetic order, or give one to a crystal that really has none."], "caution": "The crystal's structure or ground state is in some doubt; see the notes after the results.", "structure": {"cell": {"a": 9.806, "c": 6.263}, "sites": [["Gd", "6c", 0.1525, 0.3818, 0], ["Cd", "2a", 0, 0, 0.316], ["Al", "2b", "1/3", "2/3", 0.4234], ["S", "2b", "1/3", "2/3", 0.7835], ["S", "6c", 0.0957, 0.5734, 0.2683], ["S", "6c", 0.1104, 0.2556, 0.5837]], "relaxed_in": "r²SCAN", "starting_structure": "a calculated one from the Materials Project"}, "values": {"static_permittivity": 16.7, "electronic_permittivity": 6.27, "ionic_permittivity": 10.4, "refractive_index": 2.5, "principal_refractive_indices": [2.496, 2.496, 2.52], "birefringence": 0.024, "reflectance_below_the_gap": 0.184, "electronic_polarisability_Å3_per_formula_unit": 39.7, "static_permittivity_tensor": [[16.6, 0, 0], [0, 16.6, 0], [0, 0, 16.9]], "electronic_permittivity_tensor": [[6.23, 0, 0], [0, 6.23, 0], [0, 0, 6.35]], "born_charges_e": [{"site": "Gd", "mean": 4.09, "tensor": [[3.61, -0.06, 0.14], [0.04, 4.72, 0.56], [0.15, 0.08, 3.94]]}, {"site": "Cd", "mean": 2.42, "tensor": [[2.21, 0.02, 0], [-0.02, 2.21, 0], [0, 0, 2.84]]}, {"site": "Al", "mean": 2.68, "tensor": [[2.47, 0.04, 0], [-0.04, 2.47, 0], [0, 0, 3.12]]}, {"site": "S1", "mean": -2.39, "tensor": [[-2.24, -0.02, 0], [0.02, -2.24, 0], [0, 0, -2.7]]}, {"site": "S2", "mean": -2.35, "tensor": [[-2.5, 0.23, 0.26], [0.24, -2.41, -0.15], [0.41, -0.15, -2.14]]}, {"site": "S3", "mean": -2.64, "tensor": [[-2.79, -0.04, 0.2], [-0.13, -2.25, -0.49], [0.1, -0.34, -2.89]]}], "infrared_active_frequencies_cm-1": [46, 73, 75, 79, 113, 135, 137, 160, 172, 174, 199, 202, 204, 217, 230, 254, 266, 289, 293, 351, 426, 457], "permittivity_that_each_adds": [0.01, 0.25, 0.02, 0.07, 0.12, 0.62, 2.52, 0.56, 1.54, 1.23, 0.39, 1.57, 0.02, 0.6, 0.11, 0.13, 0.1, 0.09, 0.02, 0.02, 0.27, 0.16], "other_optical_frequencies_cm-1": [63, 67, 80, 85, 86, 99, 121, 134, 145, 169, 190, 199, 205, 217, 223, 230, 257, 265, 272, 295, 354, 440, 461], "highest_polar_longitudinal_frequency_cm-1": 479}, "ground_state": {"method": "r²SCAN", "program": "dft", "energy_above_hull_meV_per_atom": 46, "magnetic_order": "antiferromagnetic", "kind_of_order_is_decided_in_this_method": false}, "notes_on_the_results": {"notes": ["Of the 10.4 that the ions add to the mean permittivity, 2.52 comes from the vibration at 137 cm⁻¹ (kinetic energy 47% S, 32% Gd and 21% Al), 1.57 from that at 202 cm⁻¹ (85% S) and 1.54 from that at 172 cm⁻¹ (52% S and 43% Gd). The lowest vibration that adds 0.1 or more is at 73 cm⁻¹ (74% Gd and 21% Cd), and adds 0.25. The polar vibrations' mean frequency, weighted by what each adds and taken over inverse squares, is 157 cm⁻¹.", "The lowest optical vibration's kinetic energy is 90% Gd, and the highest one's 62% Al and 38% S.", "For comparison, the crystal was relaxed again and calculated wholly in PBEsol. Its volume there is 4.6% smaller. Its gap on the k-mesh is then 1.49 eV. That gives a mean electronic permittivity of 8.28 and a static one of 18.9, with the lowest vibration at 46 cm⁻¹. That relaxation, and any run in PBEsol with phonons or Berry phases, count in this record's times, but not in its values.", "The remaining notes are on the crystal's structure and ground state.", "The magnetic order is undecided, since the lowest states are too close to rank with confidence."]}, "run_times": {"this_property": ["r²SCAN finite-difference Γ-point phonons with their ground state (24 atoms, 45 k-points, spin-polarised): 62 min on 16 vCPUs (AMD EPYC).", "r²SCAN single point with Berry-phase polarisation, 73 runs (24 atoms, 45 k-points, spin-polarised): 28 to 56 s each on 16 vCPUs (AMD EPYC), summing to 51 min.", "HSE06 single point (24 atoms, 12 k-points, spin-polarised): 95 s on 16 vCPUs (AMD EPYC).", "HSE06 DFPT permittivity and Born charges with their ground state (24 atoms, 12 k-points, further k-points of its own for the field's response, spin-polarised): 22 min on 32 vCPUs (AMD EPYC).", "PBEsol single point, 2 runs (24 atoms, spin-polarised): 23 s (36 k-points) and 52 s (80 k-points) on 16 vCPUs (AMD EPYC).", "PBEsol relaxation (24 atoms, 36 k-points, spin-polarised, 7 steps): 51 s on 16 vCPUs (AMD EPYC).", "PBEsol single point with band energies, 2 runs (24 atoms, 80 k-points, spin-polarised): 96 s (bands at 82 k-points) and 98 s (bands at 109 k-points) on 16 vCPUs (AMD EPYC).", "PBEsol DFPT Γ-point phonons, permittivity and Born charges with their ground state (24 atoms, 48 k-points, further k-points of its own for the field's response, spin-polarised): 16 min on 16 vCPUs (AMD EPYC).", "Together these used 48 vCPU-hours."]}}